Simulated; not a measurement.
{"formula": "TbNi(SO4)(OH)3", "space_group": "Pnma", "property": "magnetic ordering temperature, exchange couplings and magnons", "method": {"name": "r²SCAN+U (U = 2.4 eV on Ni) fit to collinear orders' energies, with a classical Monte Carlo", "program": "Our DFT code and UppASD 6.0.2", "known_error": "On oxides and fluorides with a U it was mostly too low, and came within a quarter of the measured ordering temperature for 7 of 9 in our first test but only 1 of 11 in a second, where it gave 0.1 to 2 times the measured one, and it was far too high for a ferromagnetic iodide."}, "notes": ["These values belong to the calculated collinear order, which may well not be the real one, and another order would have others.", "The couplings are from the energies of collinear orders, with the relaxed crystal held. 14 runs were made, in cells of up to 104 atoms. The k-meshes have 12 to 24 points.", "The Curie–Weiss temperature is much rougher than an ordering temperature, and can have the wrong sign where couplings compete.", "A coupling's neighbours are the number of such pairs that an atom of its first site has, on average.", "With the same couplings, quantum spins S would have mean-field and Curie–Weiss temperatures (S + 1)/S times as large as these classical ones.", "With a U the couplings and magnons may still be too strong. Classical spins order too low, which can hide that in the temperature.", "The remaining notes are on the crystal's structure and ground state.", "Tb is calculated as trivalent, with its 4f electrons held in the core, so their moment and levels are left out. Its PAW file is pslibrary's, regenerated with an added f projector that was set by agreement with VASP.", "Tb's filled 4f level can really lie above the anions' bands, and narrow the gap greatly.", "In our tests on oxides of divalent Mn or Ni, the gap in r²SCAN with a U was mostly too narrow, by up to 1.8 eV.", "r²SCAN+U can choose the wrong magnetic order, or give one to a crystal that really has none."], "caution": "Some of these results are doubtful; see the notes after them.", "values": {"neel_temperature_without_4f_moments_K": null, "mean_field_temperature_without_4f_moments_K": 28, "curie_weiss_temperature_without_4f_moments_K": -27, "model_keeps_the_order": null, "magnon_bandwidth_meV": null, "mean_spins_with_what_they_induce_μB": {"Ni": 2.0}, "chief_couplings": [{"pair": "Ni–Ni", "distance_Å": 3.61, "neighbours": 2, "spins": "opposed", "J_meV": -3.5}, {"pair": "Ni–Ni", "distance_Å": 6.23, "neighbours": 4, "spins": "opposed", "J_meV": -0.01}, {"pair": "Ni–Ni", "distance_Å": 6.99, "neighbours": 2, "spins": "parallel", "J_meV": -0.02}, {"pair": "Ni–Ni", "distance_Å": 7.2, "neighbours": 4, "spins": "parallel", "J_meV": 0.01}, {"pair": "Ni–Ni", "distance_Å": 7.23, "neighbours": 2, "spins": "parallel", "J_meV": 0.03}]}, "structure": {"cell": {"a": 6.993, "b": 7.228, "c": 10.315}, "sites": [["Tb", "4c", 0.2403, 0.25, 0.1967], ["Ni", "4a", 0, 0, 0], ["H", "4c", 0.2291, 0.25, 0.925], ["H", "8d", 0.0227, 0.0498, 0.7629], ["S", "4c", 0.1205, 0.25, 0.5541], ["O", "4c", 0.0525, 0.25, 0.4171], ["O", "4c", 0.1264, 0.25, 0.9886], ["O", "4c", 0.4607, 0.25, 0.8535], ["O", "8d", 0.0461, 0.5657, 0.8085], ["O", "8d", 0.237, 0.0815, 0.576]], "relaxed_in": "r²SCAN+U (U = 2.4 eV on Ni)", "starting_structure": "a measured one from the Crystallography Open Database"}, "ground_state": {"method": "r²SCAN+U", "program": "our DFT code", "energy_above_hull_meV_per_atom": 0, "magnetic_order_without_4f_moments": "antiferromagnetic"}, "notes_on_the_results": {"notes": ["They are fitted to E = −Σ J e·e over pairs of unit vectors, so a positive J favours parallel spins. There are 6 couplings, out to 7.2 Å, which take in those of longer bonds. Of the couplings, 1 is too small to tell from none, and taken as none. The fit misses the energies by 0.01 meV per spin, where those energies span 7.1 meV per spin. The 4f spins of Tb are left out, since those electrons are held in the core. So these results are for the other spins alone. In the real crystal the 4f spins couple to those, which can change the order, its temperature and its magnons, most where the other spins' own couplings are weak.", "All of one atom's couplings add up to: Ni +7.10 meV. In such a sum each counts as positive where it favours this order. In the model, parallel spins lie 7.1 meV per spin above this order, with the structure held.", "Cooled in UppASD, the model ends in a spiral or canted state, 0.01 meV per spin below this order. That gain is 0.2% of the cooled state's energy. In that state the Ni–Ni pairs at 6.23 Å that are opposed in this order have a mean cosine of −0.59, and the Ni–Ni pairs at 6.99 Å that are parallel in this order have a mean cosine of −0.31. The gain is under twice what the fit misses its own energies by, so it doesn't show which state is really lower.", "In a classical Monte Carlo (UppASD) the cooled state orders at 3.1 K, against 28 K in mean field. Since that state isn't the collinear order that was calculated, only the mean-field figure, which is nearly the same for both, is given as a value. Its couplings of over a twentieth of the strongest join the spins only into chains. The Monte Carlo's figure then rests on what little holds the order together, and on the shape of the sample that was simulated, so it isn't given as a value. Whether and where the real crystal orders would also depend on quantum fluctuations and on the anisotropy, which is left out."]}, "run_times": {"this_property": ["Our DFT code, r²SCAN+U single point, 14 runs (spin-polarised): from 17 s (52 atoms, 24 k-points) to 65 s (104 atoms, 16 k-points) on 16 vCPUs (AMD EPYC), summing to 8.1 min.", "UppASD, classical Heisenberg Monte Carlo temperature scan with the model's ground state and spin waves (4 spins and 28 couplings per cell, supercells of some thousands of spins): 54 s on 16 vCPUs (AMD EPYC).", "Together these used 2.4 vCPU-hours."]}}